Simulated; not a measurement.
{"series": "Guests put into the same voids of amorphous Hf₄₁Si₁₁N₄₈, in which only the guest changes", "guest": "Pt", "host": "amorphous Hf₄₁Si₁₁N₄₈", "what": "One extra Pt atom, put in turn into each cell's roomiest void and the roomiest that lies 4.5 Å or more from that, and the lowest way that was found out of the place in which it comes to rest. That can be the site of a host atom, which it has pushed away. These are single hops, often uphill or with neighbours moving too, and not a path across the film.", "method": "Plane-wave PAW DFT in our DFT code, in neutral cells at the host's own lattice, with a Gaussian smearing of 0.1 eV and no vibrational terms. r²SCAN relaxed the atoms to about 0.025 eV/Å, and ran climbing-image elastic bands to 0.06, at the one k-point (¼, ¼, ¼) and without the program's default test that a top has only one unstable direction. Its energies are single points with a search for lower electronic states, on a shifted 2×2×2 mesh, with a smooth cutoff centred on 570 eV, and are extrapolated to no smearing. PBEsol and RPBE have the same structures, scaled to the host's volume in that functional, with no relaxation or search of their own, so a very low barrier can come out negative. They start from r²SCAN's state, or for a foreign guest from V to Ni afresh, with a moment on it.", "search": "The learned potential PET-MAD-S 1.6 let the guest fall, up to six times, to any lower state that it found within 2 Å or behind a barrier under 0.3 eV. It then pulled it in up to 16 directions until it rested in a well 2 Å or more away, and relaxed up to six of those paths. r²SCAN ran up to four of the lowest. From r²SCAN's start, another learned potential then made bands to up to 32 points around the guest, and r²SCAN ran up to three of the lowest. Where r²SCAN met a lower start, both searches proposed again from there, for up to six rounds in all. r²SCAN's lowest band from the last start that moves the guest 1.8 Å or more is given, with any that ends in a well preferred. In 2 of the voids a like guest's result pointed to a much lower path or site, so its path, or its whole structure with this guest in its place, was tried too, with more rounds from any lower start. ", "definitions": "The solution energy is the cell's with the guest, less the host's and that of an atom of the guest's element. Where the host relaxed to a lower state once the guest was taken out, that state is the reference (host_settled_by_eV). The barrier is the path's top over its start, and the top over the element is the sum of those two. Any settling of the glass along the path counts in its top and end. An element's reference is its crystal, relaxed in each functional: face-centred cubic Pt. A rate is (kT/h) exp(−barrier/kT), with that prefactor assumed, for a guest that is already at the start. It ignores the hop back, and so is no rate of diffusion. Neighbours lie within 0.45 Å of the sum of the two covalent radii. Charges and volumes are Bader's, and are null where the program warned of unstable basins at or beside the guest, and for Be, whose charges proved erratic. Moments are Hirshfeld's, and in a host that is otherwise no magnet a small one on the cell alone may be an artefact. atoms_near lists those within 3.6 Å of the guest, by their x, y and z from it in Å. band is at the one k-point, and gives each image's distance of the guest from its start in Å, and its energy in eV. Of the other bands, an unfinished one was usually stopped as too high, so its top is no saddle, and one to no well ends under 0.05 eV below its top. band's_warnings are the program's own codes. estimated_change_at_a_relaxed_volume_eV comes from the pressures and the bulk modulus, and isn't included in any value.", "lab_check": "This missed its check. It rests on three loose measurements of Cu's activation energy, with a mark of 25% on average. The last probably includes the energy of solution, and our mean top over the element is 58% under it. We found no value that we could use for amorphous Ta–N, Ta–Si–N, Ti–Si–N, W–N or a carbide. In 32 scored cases in metallic glasses the same barrier was on average 53% off, and too low in all. So these single hops' barriers and rates shouldn't be taken for those of long-range diffusion. No solution energy was checked.", "known_errors": "Sites differ, so in nitrides and carbides a case's mean solution energy has a standard error of about 0.24 eV (34% of its typical size), and its mean barrier one of 0.23 eV (18%). In other hosts those are 0.16 eV (26%) and 0.18 eV (16%). A missed path leaves a barrier too high, and a missed site leaves a solution energy too high and usually its barrier too low. A settling of the glass that no run exposed counts as binding, and leaves a solution energy too low. The later rounds of the search lowered the first round's top by over 0.1 eV in 161 of 791 voids. In 5% of hops the motion across the top is chiefly the host's, so the barrier of the guest's own step may differ. In 15 cases, a search twice as hard from another seed moved 90 solution energies by a mean of 0.24 eV (31% of their mean size): 22 down and 14 up by over 0.1 eV, and at worst by 2.0. It moved 88 barriers by a mean of 0.29 eV (22% of their mean size): 22 down and 24 up by over 0.1 eV, and at worst by 2.5. It moved those 15 cases' mean barriers by a mean of 0.16 eV (12% of their mean size). Going from the one k-point to the mesh moved 1309 barriers of voids and vacancies by a mean of 0.05 eV (5% of their mean size), and a 3×3×3 mesh then moved 16 voids' barriers by a mean of 0.02 eV (1% of their mean size). VASP's r²SCAN, on the same structures, differed from 23 barriers by a mean of 0.005 eV (0.5% of their mean size). The test of a top's order left 13 voids' barriers unchanged, 12 of them in metallic glasses. Three more, in trial cells of nitrides, gave no comparison, as the repeat found a lower start. No larger cell was tried.", "the_host": {"cells": "3 periodic cells with no surface, chosen from four or five for a low energy and no strong Bragg peak, though so small a cell can be partly ordered or demixed. Learned potentials quenched them from the melt (NEP89, under 1 GPa, at about 600 K/ps; PET-MAD-S 1.6 at about 300 K/ps), with springs to keep hot anions from pairing. The learned PET-MAD-S 1.6 annealed each briefly and kept whichever of 430 or more local disturbances, swaps of unlike atoms among them, lowered it, and r²SCAN relaxed it to about zero stress. Such a glass can still settle further, and a deposited film can be more porous, less pure or crystalline.", "atoms_in_a_cell": {"Hf": 46, "N": 54, "Si": 12}, "in_r²SCAN_without_spin": {"density_g_cm3": 9.89, "one_cell's_rough_bulk_modulus_GPa": 170, "states_at_the_Fermi_level_per_eV_and_atom": 0.15, "mean_Bader_charges_e": {"Hf": 2.19, "N": -1.85, "Si": -0.09}}}, "over_the_voids": {"solution_energy_eV": {"count": 6, "mean": {"r²SCAN": -1.23, "PBEsol": -1.13, "RPBE": -0.94}, "r²SCAN's_range": [-2.27, 0.0], "r²SCAN's_standard_error": 0.38, "methods'_agreement_beyond_0.05_eV": {"on_each_member's_sign": {"agree": 4, "disagree": 0, "too_close_to_tell": 2}, "on_each_pair's_order": {"agree": 15, "disagree": 0}}}, "barrier_eV": {"count": 6, "mean": {"r²SCAN": 1.25, "PBEsol": 1.23, "RPBE": 1.09}, "r²SCAN's_range": [0.54, 2.18], "r²SCAN's_standard_error": 0.31, "methods'_agreement_beyond_0.05_eV": {"on_each_member's_sign": {"agree": 6, "disagree": 0}, "on_each_pair's_order": {"agree": 13, "disagree": 2}}}, "top_over_the_element_eV": {"count": 6, "mean": {"r²SCAN": 0.01, "PBEsol": 0.1, "RPBE": 0.15}, "r²SCAN's_range": [-0.84, 0.69], "r²SCAN's_standard_error": 0.28, "methods'_agreement_beyond_0.05_eV": {"on_each_member's_sign": {"agree": 5, "disagree": 1}, "on_each_pair's_order": {"agree": 12, "disagree": 2, "too_close_to_tell": 1}}}}, "voids": [{"cell": 1, "took_the_site_of_a_host_atom": "Si", "solution_energy_eV": {"r²SCAN": -1.97, "PBEsol": -1.86, "RPBE": -1.57}, "barrier_eV": {"r²SCAN": 1.23, "PBEsol": 1.23, "RPBE": 1.08}, "top_over_the_element_eV": {"r²SCAN": -0.74, "PBEsol": -0.62, "RPBE": -0.48}, "end_over_start_eV": {"r²SCAN": 0.33, "PBEsol": 0.35, "RPBE": 0.29}, "log10_of_the_hop's_rate_per_s": {"100 °C": {"r²SCAN": -3.8, "PBEsol": -3.8, "RPBE": -1.7, "spread": 2.1}, "400 °C": {"r²SCAN": 3.9, "PBEsol": 3.9, "RPBE": 5.0, "spread": 1.1}}, "in_r²SCAN": {"start's_distance_from_the_void_Å": 2.2, "at_the_start": {"neighbours": {"Hf": {"count": 5, "shortest_Å": 2.67, "mean_Å": 3.04}, "Si": {"count": 3, "shortest_Å": 2.34, "mean_Å": 2.36}}, "charge_e": -2.16, "volume_Å³": 29.1, "moment_μB": 0.0, "atoms_near": "Si -0.32 0.71 -2.21; Si 1.92 -1.12 0.76; Si -1.20 -2.00 0.57; Hf -0.33 1.51 2.18; Hf 0.42 -2.40 -1.70; Hf 0.91 2.85 -0.80; N 0.74 -0.37 -3.05; Hf -2.65 -0.94 -1.51; Hf 2.69 1.46 1.16; N 0.95 2.92 1.24; N 1.61 1.06 3.02"}, "host_atoms_displaced_over_1_Å_at_the_start": {"Hf": 2, "N": 1, "Si": 2}, "rise_in_the_cell's_pressure_on_insertion_GPa": 0.19, "estimated_change_at_a_relaxed_volume_eV": {"solution_energy": 0.0, "barrier": -0.01}, "at_the_top": {"neighbours": {"Hf": {"count": 5, "shortest_Å": 2.97, "mean_Å": 3.16}, "Si": {"count": 4, "shortest_Å": 2.34, "mean_Å": 2.41}}, "charge_e": -1.99, "volume_Å³": 25.9, "moment_μB": 0.0, "atoms_near": "Si 1.99 0.44 -1.16; Si -2.21 -0.73 -0.41; Si 0.51 -1.07 2.08; Si -0.50 -2.48 0.18; Hf -0.64 -1.12 -2.67; Hf 1.41 2.70 0.15; Hf -2.16 -0.32 2.32; Hf 2.43 -2.07 -0.30; N 0.58 2.44 2.12; Hf -1.40 2.76 1.41; Si -1.11 1.75 -2.71"}, "moving_most_across_the_top": "the guest", "at_the_end": {"neighbours": {"Hf": {"count": 5, "shortest_Å": 2.92, "mean_Å": 3.16}, "Si": {"count": 4, "shortest_Å": 2.42, "mean_Å": 2.48}}, "charge_e": -1.78, "volume_Å³": 26.3, "moment_μB": 0.0}, "jump_Å": 2.08, "neighbours_left_behind": 3, "other_atoms_that_moved_over_1_Å": ["Si 2.7"], "band": [[0.0, 0.0], [0.3, 0.57], [1.3, 1.14], [1.9, 1.21], [2.1, 0.9], [2.5, 0.75], [2.7, 0.79], [2.5, 1.0], [2.4, 0.49], [2.2, 0.16], [2.1, 0.25]], "band's_warnings": ["neb_end_point"], "other_bands'_tops_eV": ["1.35 (unfinished)", "1.35 (unfinished)", "2.08 (unfinished)", "2.43 (unfinished)", "2.56 (unfinished)"], "moved_with_spin": false, "rise_in_the_cell's_pressure_from_start_to_top_GPa": 0.27}}, {"cell": 1, "took_the_site_of_a_host_atom": "Si", "solution_energy_eV": {"r²SCAN": -2.27, "PBEsol": -2.06, "RPBE": -1.96}, "barrier_eV": {"r²SCAN": 2.14, "PBEsol": 2.21, "RPBE": 1.8}, "top_over_the_element_eV": {"r²SCAN": -0.12, "PBEsol": 0.14, "RPBE": -0.17}, "end_over_start_eV": {"r²SCAN": 1.97, "PBEsol": 1.66, "RPBE": 1.8}, "log10_of_the_hop's_rate_per_s": {"100 °C": {"r²SCAN": -16.0, "PBEsol": -16.9, "RPBE": -11.4, "spread": 5.5}, "400 °C": {"r²SCAN": -2.9, "PBEsol": -3.4, "RPBE": -0.3, "spread": 3.1}}, "in_r²SCAN": {"start's_distance_from_the_void_Å": 2.6, "at_the_start": {"neighbours": {"Hf": {"count": 5, "shortest_Å": 2.77, "mean_Å": 2.93}, "Si": {"count": 3, "shortest_Å": 2.35, "mean_Å": 2.43}}, "charge_e": -2.17, "volume_Å³": 27.7, "moment_μB": 0.0, "atoms_near": "Si 0.29 1.12 -2.05; Si 1.87 -1.51 0.22; Si -0.56 -1.16 -2.18; Hf -2.49 1.12 -0.45; Hf -1.12 1.21 2.36; Hf 1.51 2.40 0.50; Hf 1.50 0.01 2.52; Hf -0.20 -2.89 1.27; N 0.63 2.26 2.45; N -0.48 -0.40 3.46"}, "host_atoms_displaced_over_1_Å_at_the_start": {"Si": 2}, "rise_in_the_cell's_pressure_on_insertion_GPa": 0.65, "estimated_change_at_a_relaxed_volume_eV": {"solution_energy": -0.01, "barrier": -0.12}, "at_the_top": {"neighbours": {"Hf": {"count": 4, "shortest_Å": 2.54, "mean_Å": 2.98}, "Si": {"count": 3, "shortest_Å": 2.27, "mean_Å": 2.5}}, "charge_e": -1.82, "volume_Å³": 28.3, "moment_μB": 0.0, "cell's_moment_μB": 0.5, "atoms_near": "Si 2.22 0.03 -0.44; Si 0.24 -1.59 -1.88; Hf -2.40 0.82 -0.12; Hf -0.61 0.73 2.60; Si -0.59 1.29 -2.38; Hf 2.00 -0.57 2.48; Hf 2.44 2.09 1.02; N -2.58 0.92 2.07; Si 2.65 -2.17 0.43; N 1.27 1.60 2.82; N 1.00 3.40 0.01"}, "moving_most_across_the_top": "the guest", "at_the_end": {"neighbours": {"Hf": {"count": 5, "shortest_Å": 2.64, "mean_Å": 2.78}, "Si": {"count": 2, "shortest_Å": 2.28, "mean_Å": 2.34}}, "charge_e": -2.29, "volume_Å³": 26.7, "moment_μB": 0.0}, "jump_Å": 3.54, "neighbours_left_behind": 6, "other_atoms_that_moved_over_1_Å": ["Si 1.8"], "band": [[0.0, 0.0], [0.5, 1.16], [0.7, 1.28], [0.9, 2.23], [1.8, 2.14], [2.3, 1.47], [2.5, 0.74], [2.5, 0.41], [2.5, 1.05], [3.1, 2.09], [3.5, 2.03]], "band's_warnings": ["neb_end_point"], "other_bands'_tops_eV": ["2.23", "2.59", "2.59", "3.77 (unfinished)"], "moved_with_spin": false, "rise_in_the_cell's_pressure_from_start_to_top_GPa": 1.49}}, {"cell": 2, "solution_energy_eV": {"r²SCAN": 0.0, "PBEsol": 0.31, "RPBE": 0.2}, "barrier_eV": {"r²SCAN": 0.54, "PBEsol": 0.57, "RPBE": 0.53}, "top_over_the_element_eV": {"r²SCAN": 0.55, "PBEsol": 0.88, "RPBE": 0.73}, "end_over_start_eV": {"r²SCAN": 0.05, "PBEsol": 0.01, "RPBE": 0.08}, "log10_of_the_hop's_rate_per_s": {"100 °C": {"r²SCAN": 5.6, "PBEsol": 5.1, "RPBE": 5.8, "spread": 0.7}, "400 °C": {"r²SCAN": 9.1, "PBEsol": 8.9, "RPBE": 9.2, "spread": 0.3}}, "in_r²SCAN": {"start's_distance_from_the_void_Å": 1.0, "at_the_start": {"neighbours": {"Hf": {"count": 6, "shortest_Å": 2.53, "mean_Å": 2.88}, "N": {"count": 2, "shortest_Å": 2.24, "mean_Å": 2.25}}, "charge_e": -1.04, "volume_Å³": 25.7, "moment_μB": 0.0, "atoms_near": "N 1.26 -1.16 1.44; N 1.69 0.93 -1.17; Hf -2.53 0.04 -0.05; Hf 0.71 2.58 0.24; Hf 2.73 -0.12 0.32; Hf 0.02 1.40 -2.57; Hf -0.70 -1.46 2.46; N 1.79 1.64 1.80; N -1.98 1.02 -2.12; N -0.55 -3.15 0.97; N -2.66 -0.32 2.00; Hf 1.46 -3.08 0.43; N -2.90 -1.87 -0.47"}, "host_atoms_displaced_over_1_Å_at_the_start": {}, "rise_in_the_cell's_pressure_on_insertion_GPa": 1.57, "estimated_change_at_a_relaxed_volume_eV": {"solution_energy": -0.07, "barrier": 0.01}, "at_the_top": {"neighbours": {"Hf": {"count": 5, "shortest_Å": 2.51, "mean_Å": 2.83}, "N": {"count": 1, "shortest_Å": 2.5, "mean_Å": 2.5}}, "charge_e": -1.09, "volume_Å³": 27.9, "moment_μB": 0.0, "atoms_near": "N -1.35 -1.85 1.00; Hf -1.81 -1.41 -1.01; Hf 2.00 1.32 -0.86; Hf 1.11 0.89 2.29; N 1.18 2.54 0.67; N -0.50 -0.36 -2.96; N -0.92 1.53 2.55; Hf -2.14 -0.54 2.29; Hf 0.73 -2.76 1.46; N 3.14 0.28 0.66; N 1.56 -1.13 2.61; N -3.09 0.26 -1.57; N 2.76 -0.30 -2.24"}, "moving_most_across_the_top": "the guest", "at_the_end": {"neighbours": {"Hf": {"count": 6, "shortest_Å": 2.68, "mean_Å": 2.84}, "N": {"count": 1, "shortest_Å": 2.39, "mean_Å": 2.39}}, "charge_e": -1.15, "volume_Å³": 26.2, "moment_μB": 0.0}, "jump_Å": 3.16, "neighbours_left_behind": 6, "other_atoms_that_moved_over_1_Å": [], "band": [[0.0, 0.0], [0.2, 0.04], [0.6, 0.06], [0.8, 0.04], [1.1, 0.24], [1.4, 0.41], [1.8, 0.49], [2.2, 0.57], [2.8, 0.25], [3.2, 0.05]], "other_bands'_tops_eV": ["0.57", "0.57", "2.64 (unfinished)", "2.71 (unfinished)"], "moved_with_spin": false, "rise_in_the_cell's_pressure_from_start_to_top_GPa": -0.14}}, {"cell": 2, "solution_energy_eV": {"r²SCAN": -0.23, "PBEsol": -0.21, "RPBE": 0.02}, "barrier_eV": {"r²SCAN": 0.78, "PBEsol": 1.09, "RPBE": 0.71}, "top_over_the_element_eV": {"r²SCAN": 0.55, "PBEsol": 0.88, "RPBE": 0.73}, "end_over_start_eV": {"r²SCAN": 0.23, "PBEsol": 0.55, "RPBE": 0.27}, "log10_of_the_hop's_rate_per_s": {"100 °C": {"r²SCAN": 2.4, "PBEsol": -1.9, "RPBE": 3.3, "spread": 5.2}, "400 °C": {"r²SCAN": 7.3, "PBEsol": 5.0, "RPBE": 7.8, "spread": 2.8}}, "in_r²SCAN": {"start's_distance_from_the_void_Å": 0.3, "at_the_start": {"neighbours": {"Hf": {"count": 6, "shortest_Å": 2.67, "mean_Å": 2.89}, "N": {"count": 1, "shortest_Å": 2.42, "mean_Å": 2.42}, "Si": {"count": 1, "shortest_Å": 2.35, "mean_Å": 2.35}}, "charge_e": -1.79, "volume_Å³": 27.2, "moment_μB": 0.0, "atoms_near": "Si 0.89 1.17 -1.84; N 1.79 0.52 1.54; Hf -0.23 1.43 2.25; Hf 2.68 -0.61 -0.07; N -1.99 1.71 0.98; Hf -1.32 -0.75 -2.46; Hf -2.86 -0.15 0.51; Hf -0.71 -2.86 -0.27; N 0.26 -2.14 -2.12; N -2.39 -1.74 -0.79; Hf -1.14 2.94 -0.48; N 2.39 0.30 -2.10; N -0.20 1.08 -3.15; N 1.38 2.76 -1.35; N -0.28 -0.38 3.35"}, "host_atoms_displaced_over_1_Å_at_the_start": {"N": 1}, "rise_in_the_cell's_pressure_on_insertion_GPa": 0.67, "estimated_change_at_a_relaxed_volume_eV": {"solution_energy": -0.01, "barrier": -0.05}, "at_the_top": {"neighbours": {"Hf": {"count": 5, "shortest_Å": 2.51, "mean_Å": 2.83}, "N": {"count": 1, "shortest_Å": 2.51, "mean_Å": 2.51}}, "charge_e": -1.08, "volume_Å³": 28.0, "moment_μB": 0.0, "atoms_near": "Hf -1.81 -1.42 -1.00; N -1.35 -1.86 1.01; Hf 2.01 1.32 -0.85; Hf 1.11 0.89 2.30; N 1.18 2.54 0.68; N -0.49 -0.36 -2.95; N -0.92 1.53 2.56; Hf -2.14 -0.54 2.30; Hf 0.73 -2.76 1.47; N 3.14 0.28 0.67; N 1.56 -1.13 2.62; N -3.09 0.26 -1.55; N 2.76 -0.30 -2.24"}, "moving_most_across_the_top": "the guest", "at_the_end": {"neighbours": {"Hf": {"count": 6, "shortest_Å": 2.51, "mean_Å": 2.82}, "N": {"count": 1, "shortest_Å": 2.26, "mean_Å": 2.26}}, "charge_e": -1.05, "volume_Å³": 25.0, "moment_μB": 0.0}, "jump_Å": 3.41, "neighbours_left_behind": 6, "other_atoms_that_moved_over_1_Å": ["N 1.3"], "band": [[0.0, 0.0], [0.2, 0.3], [0.1, 0.63], [0.1, 0.52], [0.3, 0.61], [0.8, 0.27], [1.3, 0.26], [2.1, 0.71], [2.6, 0.62], [3.0, 0.44], [3.4, 0.17]], "other_bands'_tops_eV": ["1.81 (unfinished)", "1.93 (unfinished)", "1.94 (unfinished)"], "moved_with_spin": false, "rise_in_the_cell's_pressure_from_start_to_top_GPa": 0.76}}, {"cell": 3, "took_the_site_of_a_host_atom": "N", "solution_energy_eV": {"r²SCAN": -1.44, "PBEsol": -1.33, "RPBE": -1.1}, "barrier_eV": {"r²SCAN": 0.6, "PBEsol": 0.42, "RPBE": 0.4}, "top_over_the_element_eV": {"r²SCAN": -0.84, "PBEsol": -0.91, "RPBE": -0.7}, "end_over_start_eV": {"r²SCAN": 0.11, "PBEsol": -0.05, "RPBE": -0.2}, "log10_of_the_hop's_rate_per_s": {"100 °C": {"r²SCAN": 4.8, "PBEsol": 7.2, "RPBE": 7.5, "spread": 2.7}, "400 °C": {"r²SCAN": 8.7, "PBEsol": 10.0, "RPBE": 10.2, "spread": 1.5}}, "in_r²SCAN": {"start's_distance_from_the_void_Å": 1.9, "at_the_start": {"neighbours": {"Hf": {"count": 7, "shortest_Å": 2.61, "mean_Å": 3.01}, "Si": {"count": 2, "shortest_Å": 2.46, "mean_Å": 2.49}}, "charge_e": -1.79, "volume_Å³": 25.8, "moment_μB": 0.0, "cell's_moment_μB": 0.6, "atoms_near": "Si 0.88 1.18 -1.97; Si 1.74 -1.58 0.92; Hf 0.78 -1.67 -1.85; N -0.78 -0.14 2.52; Hf 2.25 1.41 0.59; Hf -2.30 0.94 1.43; Hf -1.02 -2.15 1.61; Hf -2.72 -1.04 -1.13; N 0.61 -0.04 -3.19; N 2.58 1.40 -1.53; N -1.25 2.83 1.24; N -1.27 -1.91 -2.53; Hf -0.25 3.31 -0.80; N -3.33 0.73 -0.33; Hf 1.04 -0.41 3.28"}, "host_atoms_displaced_over_1_Å_at_the_start": {"N": 1, "Si": 2}, "rise_in_the_cell's_pressure_on_insertion_GPa": 0.82, "estimated_change_at_a_relaxed_volume_eV": {"solution_energy": -0.02, "barrier": -0.04}, "at_the_top": {"neighbours": {"Hf": {"count": 4, "shortest_Å": 2.51, "mean_Å": 2.85}, "Si": {"count": 2, "shortest_Å": 2.5, "mean_Å": 2.52}}, "charge_e": -1.57, "volume_Å³": 29.0, "moment_μB": 0.0, "cell's_moment_μB": 0.3, "atoms_near": "Si 1.09 -1.46 1.72; Hf -0.23 -1.19 -2.20; Si -0.06 1.60 -1.97; Hf -1.93 -1.64 1.27; Hf 1.57 2.38 0.27; N -1.85 0.38 2.16; Hf -0.13 0.46 3.17; N 1.03 2.08 2.29; N 1.67 2.09 -1.91; N -0.47 0.54 -3.34"}, "moving_most_across_the_top": "the guest", "at_the_end": {"neighbours": {"Hf": {"count": 4, "shortest_Å": 2.68, "mean_Å": 2.9}, "Si": {"count": 2, "shortest_Å": 2.35, "mean_Å": 2.39}}, "charge_e": -1.47, "volume_Å³": 26.6, "moment_μB": 0.0}, "jump_Å": 3.22, "neighbours_left_behind": 6, "other_atoms_that_moved_over_1_Å": ["Si 1.5", "N 1.3", "Si 1.3", "N 1.1"], "band": [[0.0, 0.0], [0.1, 0.05], [0.2, 0.35], [0.4, 0.36], [1.2, 0.57], [1.7, 0.49], [2.5, 0.51], [2.8, 0.12], [2.9, 0.04], [3.0, 0.15], [3.2, 0.04]], "band's_warnings": ["neb_end_point"], "other_bands'_tops_eV": ["0.71", "1.47 (unfinished)", "1.98 (unfinished)"], "moved_with_spin": false, "rise_in_the_cell's_pressure_from_start_to_top_GPa": 0.59}}, {"cell": 3, "solution_energy_eV": {"r²SCAN": -1.49, "PBEsol": -1.64, "RPBE": -1.23}, "barrier_eV": {"r²SCAN": 2.18, "PBEsol": 1.87, "RPBE": 2.02}, "top_over_the_element_eV": {"r²SCAN": 0.69, "PBEsol": 0.23, "RPBE": 0.79}, "end_over_start_eV": {"r²SCAN": 1.96, "PBEsol": 1.87, "RPBE": 1.81}, "log10_of_the_hop's_rate_per_s": {"100 °C": {"r²SCAN": -16.6, "PBEsol": -12.3, "RPBE": -14.3, "spread": 4.3}, "400 °C": {"r²SCAN": -3.2, "PBEsol": -0.8, "RPBE": -1.9, "spread": 2.4}}, "in_r²SCAN": {"start's_distance_from_the_void_Å": 1.8, "at_the_start": {"neighbours": {"Hf": {"count": 6, "shortest_Å": 2.73, "mean_Å": 3.1}, "N": {"count": 1, "shortest_Å": 2.3, "mean_Å": 2.3}, "Si": {"count": 2, "shortest_Å": 2.38, "mean_Å": 2.38}}, "charge_e": -1.54, "volume_Å³": 25.0, "moment_μB": 0.0, "atoms_near": "N 1.17 -1.71 -1.01; Si 1.72 1.41 -0.85; Si -2.30 0.33 0.53; Hf -0.07 -0.69 2.64; Hf -0.67 2.42 1.08; Hf -0.94 1.43 -2.29; N -2.46 1.64 -0.59; N -0.07 -2.75 1.69; Hf 1.77 -0.64 -2.65; Hf -2.22 -2.41 1.18; Si 2.85 -1.96 -0.54; Hf 0.30 -3.51 -0.30; N -3.40 -0.97 0.18; N 2.15 -0.93 2.68"}, "host_atoms_displaced_over_1_Å_at_the_start": {"Hf": 1, "N": 2, "Si": 1}, "rise_in_the_cell's_pressure_on_insertion_GPa": 0.44, "estimated_change_at_a_relaxed_volume_eV": {"solution_energy": 0.0, "barrier": 0.0}, "at_the_top": {"neighbours": {"Hf": {"count": 5, "shortest_Å": 2.73, "mean_Å": 2.95}, "Si": {"count": 1, "shortest_Å": 2.27, "mean_Å": 2.27}}, "charge_e": -1.62, "volume_Å³": 27.7, "moment_μB": 0.0, "atoms_near": "Si 1.72 1.43 0.43; N -0.30 -2.59 -0.28; Hf 0.48 -1.72 -2.06; Hf -2.38 0.31 -1.39; Hf -2.07 1.31 1.80; Hf 1.15 1.60 -2.34; N 2.33 -1.79 1.19; Hf 3.03 -0.63 -0.68; Si 1.32 -2.88 0.29; N -1.23 -0.78 -2.83; N -2.01 2.46 -0.62; N -0.41 2.51 2.12; N 2.81 2.00 -1.00"}, "moving_most_across_the_top": "the guest", "at_the_end": {"neighbours": {"Hf": {"count": 6, "shortest_Å": 2.66, "mean_Å": 3.01}, "Si": {"count": 1, "shortest_Å": 2.3, "mean_Å": 2.3}}, "charge_e": -1.61, "volume_Å³": 28.1, "moment_μB": 0.0}, "jump_Å": 2.33, "neighbours_left_behind": 5, "other_atoms_that_moved_over_1_Å": ["Si 2.1", "Hf 1.4"], "band": [[0.0, 0.0], [0.0, 0.02], [0.2, 0.37], [0.2, 0.69], [0.2, 0.6], [0.5, 0.9], [0.9, 1.49], [1.4, 2.07], [2.0, 2.14], [2.2, 2.02], [2.3, 1.93]], "other_bands'_tops_eV": ["3.94", "3.70 (unfinished)", "4.55 (unfinished)"], "moved_with_spin": false, "rise_in_the_cell's_pressure_from_start_to_top_GPa": -0.36}}], "run_times": ["a search for paths on the learned potential PET-MAD-S 1.6 (113 atoms): 3,921 s on 16 vCPUs (AMD EPYC).", "r²SCAN relaxations and elastic bands in our DFT code, for a guest in a void, 21 runs (113 atoms): 20 to 180 s each on one H100.", "searches for saddles and their ends with a learned potential, and not DFT, 9 runs (113 atoms): 68 to 129 s each on one shared H100.", "a search for paths on the learned potential PET-MAD-S 1.6, 4 runs (113 atoms): 1,203 to 3,040 s each on 4 vCPUs (AMD EPYC, AMD EPYC 9755, Intel Xeon).", "searches for lower electronic states, and single points in r²SCAN, PBEsol and RPBE, in our DFT code, 6 runs (113 atoms): 115 to 204 s each on one H100.", "r²SCAN relaxation of an element's crystal in our DFT code (1 atoms): 10 s on 8 vCPUs (AMD EPYC).", "PBEsol relaxation of an element's crystal in our DFT code (1 atoms): 7 s on 8 vCPUs (AMD EPYC).", "RPBE relaxation of an element's crystal in our DFT code (1 atoms): 7 s on 8 vCPUs (AMD EPYC).", "searches for lower electronic states, and single points in r²SCAN, PBEsol and RPBE, in our DFT code, 3 runs (112 atoms): 1,615 to 2,307 s each on 16 vCPUs (AMD EPYC)."]}